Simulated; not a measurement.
{"material": "Al(111) on NbB(010) (CrB structure)", "family": "metal films on ceramics with which they would react", "design": {"metal": "Al(111)", "substrate": "NbB(010)"}, "interface": "Al(111) on NbB(010) (CrB structure)", "metal_structure": "fcc", "model": "A clean film on a clean face, at 0 K. It is strained to a common cell with at least six of its atoms to a layer, and never to a smaller one or a multiple of that, even where the two lattices match, so it usually meets the face at many different sites. The work of adhesion is the work to part them, or twice the metal's surface energy if that is less. The contact angle follows from it by the Young–Dupré equation.", "method": "r²SCAN+rVV10 with PAW at 450 eV, in the DFT code. The learned potential PET-MAD searched for the face's reconstruction and the film's placing, and DFT relaxed the lowest that it found, with the ceramic's lower half held and the film's outer layers rigid. There is no dipole correction. Each material's crystal and surface energy, and an insulator's band edges, were calculated once beforehand, and aren't among this design's timed runs.", "check_against_measurements": {"summary": "This method failed its check. On 45 pairs that would react, changes in the work of adhesion were 1.3 J/m² from those of liquid drops, mostly read at second hand, where 0.45 was allowed and predicting none gives 0.94. Under half of the large changes had the right sign. The drops' works were divided by 0.78, for temperature. A real drop lies on the products of its reaction, while this film lies on the unreacted crystal. The angle was not scored, and the height and any barrier are unchecked.", "properties": {}}, "caution": "Some of these results are doubtful; see the notes after them.", "work_of_adhesion_J_per_m2": 2.06, "work_to_part_J_per_m2": 3.61, "work_to_part_before_sides_relax_J_per_m2": 4.53, "work_to_part_by_PET_MAD_J_per_m2": 3.24, "given_back_as_sides_relax_J_per_m2": {"film": 0.84, "ceramic": 0.08}, "contact_angle_degrees": 0, "metal_surface_energy_J_per_m2": 1.03, "ceramic_surface_energy_mean_of_both_faces_J_per_m2": 3.72, "first_layer_above_highest_ceramic_atom_angstrom": 2.03, "first_layer_to_nearest_ceramic_atom": {"Al–Nb": {"least_angstrom": 2.66, "mean_angstrom": 2.72, "film_atoms": 15, "film_atoms_near_the_least": 15, "near_means_within_angstrom": 0.35}, "Al–B": {"least_angstrom": 2.38, "mean_angstrom": 3.13, "film_atoms": 15, "film_atoms_near_the_least": 7, "near_means_within_angstrom": 0.35}}, "in_the_top_angstrom_of_a_cell_of_the_bare_face": "1 Nb and 1 B", "area_angstrom2": 104.2, "film_principal_strains": [0.0217, -0.0138], "angle_as_laid_between_film_shortest_in_plane_bond_and_face_shortest_repeat_degrees": 27.5, "k_mesh": [3, 3, 1], "crystals": ["NbB is indexed in Cmcm, with a = 3.293 Å, b = 8.729 Å, c = 3.163 Å, as DFT relaxed it. It started from the Crystallography Open Database's entry 1511254, which PET-MAD relaxed first."], "structure_relaxed_by_PET_MAD": {"cell_angstrom": [[-3.293, -9.489, 0.0], [9.879, -3.163, 0.0], [0.0, 0.0, 27.176]], "elements": ["Nb", "Nb", "Nb", "Nb", "Nb", "Nb", "Nb", "Nb", "Nb", "Nb", "B", "B", "B", "B", "B", "B", "B", "B", "B", "B", "B", "B", "B", "B", "B", "B", "B", "B", "B", "B", "Nb", "Nb", "Nb", "Nb", "Nb", "Nb", "Nb", "Nb", "Nb", "Nb", "Nb", "Nb", "Nb", "Nb", "Nb", "Nb", "Nb", "Nb", "Nb", "Nb", "B", "B", "B", "B", "B", "B", "B", "B", "B", "B", "B", "B", "B", "B", "B", "B", "B", "B", "B", "B", "Nb", "Nb", "Nb", "Nb", "Nb", "Nb", "Nb", "Nb", "Nb", "Nb", "Al", "Al", "Al", "Al", "Al", "Al", "Al", "Al", "Al", "Al", "Al", "Al", "Al", "Al", "Al", "Al", "Al", "Al", "Al", "Al", "Al", "Al", "Al", "Al", "Al", "Al", "Al", "Al", "Al", "Al", "Al", "Al", "Al", "Al", "Al", "Al", "Al", "Al", "Al", "Al", "Al", "Al", "Al", "Al", "Al", "Al", "Al", "Al", "Al", "Al", "Al", "Al", "Al", "Al", "Al", "Al", "Al", "Al", "Al", "Al"], "positions_angstrom": [[6.586, -7.118, 5.5], [3.293, -7.118, 5.5], [0.0, -7.118, 5.5], [6.586, -3.955, 5.5], [3.293, -3.955, 5.5], [0.0, -3.955, 5.5], [3.293, -10.28, 5.5], [0.0, -10.28, 5.5], [0.0, -0.792, 5.5], [6.586, -10.28, 5.5], [4.94, -8.698, 6.255], [1.646, -8.698, 6.255], [-1.647, -8.698, 6.255], [4.94, -5.536, 6.255], [1.646, -5.536, 6.255], [-1.647, -5.536, 6.255], [4.94, -2.373, 6.255], [1.646, -2.373, 6.255], [8.233, -5.536, 6.255], [4.94, -11.861, 6.255], [4.94, -7.117, 7.205], [1.647, -7.117, 7.205], [-1.646, -7.117, 7.205], [4.94, -3.954, 7.205], [1.647, -3.954, 7.205], [8.233, -7.117, 7.205], [1.647, -10.28, 7.205], [1.647, -0.791, 7.205], [8.233, -3.954, 7.205], [4.94, -10.28, 7.205], [6.586, -8.698, 7.985], [3.293, -8.698, 7.985], [-0.0, -8.698, 7.985], [6.586, -5.535, 7.985], [3.293, -5.535, 7.985], [0.0, -5.535, 7.985], [6.586, -2.372, 7.985], [3.293, -2.372, 7.985], [0.0, -2.372, 7.985], [6.586, -11.861, 7.985], [4.95, -7.116, 9.807], [1.65, -7.122, 9.795], [-1.647, -7.118, 9.788], [4.934, -3.951, 9.839], [1.649, -3.946, 9.845], [8.239, -7.099, 9.829], [1.647, -10.28, 9.854], [1.655, -0.798, 9.844], [8.236, -3.952, 9.831], [4.926, -10.276, 9.818], [6.587, -8.696, 10.559], [3.293, -8.698, 10.603], [0.018, -8.7, 10.592], [6.589, -5.532, 10.606], [3.296, -5.538, 10.587], [-0.003, -5.532, 10.556], [6.583, -2.367, 10.614], [3.302, -2.375, 10.655], [-0.004, -2.366, 10.639], [6.58, -11.859, 10.569], [6.61, -7.119, 11.557], [3.302, -7.122, 11.505], [-0.003, -7.118, 11.507], [6.584, -3.954, 11.547], [3.298, -3.972, 11.607], [-0.012, -3.944, 11.589], [3.286, -10.26, 11.603], [0.018, -10.274, 11.615], [-0.004, -0.784, 11.59], [6.583, -10.273, 11.516], [4.975, -8.691, 12.37], [1.65, -8.606, 12.422], [-1.65, -8.652, 12.312], [4.952, -5.622, 12.371], [1.62, -5.597, 12.333], [-1.645, -5.577, 12.309], [4.969, -2.38, 12.446], [1.645, -2.371, 12.444], [8.203, -5.499, 12.454], [4.951, -11.812, 12.368], [-0.041, -10.032, 14.071], [1.536, -11.903, 15.15], [4.295, -12.4, 14.921], [-3.146, -10.019, 14.001], [-0.046, -13.669, 13.941], [2.539, -14.409, 14.802], [5.231, -14.956, 15.177], [-1.628, -11.922, 15.167], [-1.314, -15.952, 14.876], [0.992, -17.054, 14.752], [3.504, -16.811, 14.064], [-3.307, -13.732, 14.032], [3.334, -10.106, 14.068], [3.283, -19.752, 14.179], [-3.68, -16.664, 14.237], [-1.17, -8.571, 16.926], [0.062, -10.996, 17.098], [3.09, -11.186, 17.107], [5.92, -11.431, 16.928], [-1.274, -13.651, 17.048], [1.457, -13.649, 17.162], [4.228, -13.768, 17.231], [-2.847, -10.748, 17.106], [-2.953, -15.844, 16.963], [0.069, -16.019, 17.102], [2.938, -16.212, 16.858], [-4.05, -13.369, 17.092], [-1.574, -18.276, 16.966], [1.336, -18.475, 17.078], [4.148, -18.71, 16.804], [-2.541, -7.661, 19.373], [-1.223, -10.191, 19.373], [1.631, -10.402, 19.373], [4.485, -10.613, 19.373], [-2.76, -12.511, 19.373], [0.094, -12.722, 19.373], [2.948, -12.932, 19.373], [5.802, -13.143, 19.373], [-4.297, -14.83, 19.373], [-1.443, -15.041, 19.373], [1.411, -15.252, 19.373], [4.265, -15.463, 19.373], [-2.98, -17.36, 19.373], [-0.126, -17.571, 19.373], [2.728, -17.782, 19.373], [0.24, -9.488, 21.676], [1.558, -12.019, 21.676], [4.411, -12.229, 21.676], [-2.614, -9.277, 21.676], [0.021, -14.338, 21.676], [2.875, -14.549, 21.676], [5.729, -14.76, 21.676], [-1.296, -11.808, 21.676], [-1.516, -16.658, 21.676], [1.338, -16.868, 21.676], [4.192, -17.079, 21.676], [-2.833, -14.127, 21.676], [3.094, -9.699, 21.676], [2.655, -19.399, 21.676], [-4.37, -16.447, 21.676]]}, "structure_relaxed_by_DFT": {"cell_angstrom": [[-3.293, -9.489, 0.0], [9.879, -3.163, 0.0], [0.0, 0.0, 27.176]], "elements": ["Nb", "Nb", "Nb", "Nb", "Nb", "Nb", "Nb", "Nb", "Nb", "Nb", "B", "B", "B", "B", "B", "B", "B", "B", "B", "B", "B", "B", "B", "B", "B", "B", "B", "B", "B", "B", "Nb", "Nb", "Nb", "Nb", "Nb", "Nb", "Nb", "Nb", "Nb", "Nb", "Nb", "Nb", "Nb", "Nb", "Nb", "Nb", "Nb", "Nb", "Nb", "Nb", "B", "B", "B", "B", "B", "B", "B", "B", "B", "B", "B", "B", "B", "B", "B", "B", "B", "B", "B", "B", "Nb", "Nb", "Nb", "Nb", "Nb", "Nb", "Nb", "Nb", "Nb", "Nb", "Al", "Al", "Al", "Al", "Al", "Al", "Al", "Al", "Al", "Al", "Al", "Al", "Al", "Al", "Al", "Al", "Al", "Al", "Al", "Al", "Al", "Al", "Al", "Al", "Al", "Al", "Al", "Al", "Al", "Al", "Al", "Al", "Al", "Al", "Al", "Al", "Al", "Al", "Al", "Al", "Al", "Al", "Al", "Al", "Al", "Al", "Al", "Al", "Al", "Al", "Al", "Al", "Al", "Al", "Al", "Al", "Al", "Al", "Al", "Al"], "positions_angstrom": [[6.586, -7.118, 5.5], [3.293, -7.118, 5.5], [0.0, -7.118, 5.5], [6.586, -3.955, 5.5], [3.293, -3.955, 5.5], [0.0, -3.955, 5.5], [3.293, -10.28, 5.5], [0.0, -10.28, 5.5], [0.0, -0.792, 5.5], [6.586, -10.28, 5.5], [4.94, -8.698, 6.255], [1.646, -8.698, 6.255], [-1.647, -8.698, 6.255], [4.94, -5.536, 6.255], [1.646, -5.536, 6.255], [-1.647, -5.536, 6.255], [4.94, -2.373, 6.255], [1.646, -2.373, 6.255], [8.233, -5.536, 6.255], [4.94, -11.861, 6.255], [4.94, -7.117, 7.205], [1.647, -7.117, 7.205], [-1.646, -7.117, 7.205], [4.94, -3.954, 7.205], [1.647, -3.954, 7.205], [8.233, -7.117, 7.205], [1.647, -10.28, 7.205], [1.647, -0.791, 7.205], [8.233, -3.954, 7.205], [4.94, -10.28, 7.205], [6.586, -8.698, 7.985], [3.293, -8.698, 7.985], [0.0, -8.698, 7.985], [6.586, -5.535, 7.985], [3.293, -5.535, 7.985], [0.0, -5.535, 7.985], [6.586, -2.372, 7.985], [3.293, -2.372, 7.985], [0.0, -2.372, 7.985], [6.586, -11.861, 7.985], [4.948, -7.117, 9.839], [1.65, -7.122, 9.832], [-1.643, -7.12, 9.823], [4.934, -3.954, 9.872], [1.647, -3.947, 9.874], [8.24, -7.101, 9.86], [1.646, -10.278, 9.886], [1.657, -0.796, 9.876], [8.233, -3.952, 9.865], [4.924, -10.278, 9.845], [6.59, -8.696, 10.572], [3.289, -8.696, 10.624], [0.022, -8.699, 10.624], [6.59, -5.531, 10.63], [3.295, -5.536, 10.608], [-0.005, -5.531, 10.583], [6.582, -2.37, 10.632], [3.3, -2.373, 10.676], [-0.007, -2.365, 10.663], [6.582, -11.859, 10.59], [6.606, -7.116, 11.555], [3.298, -7.121, 11.526], [-0.003, -7.114, 11.532], [6.584, -3.951, 11.566], [3.295, -3.961, 11.61], [-0.012, -3.946, 11.592], [3.286, -10.261, 11.597], [0.017, -10.271, 11.619], [-0.005, -0.781, 11.596], [6.587, -10.274, 11.521], [4.978, -8.699, 12.36], [1.665, -8.604, 12.445], [-1.65, -8.654, 12.333], [4.932, -5.616, 12.379], [1.619, -5.581, 12.34], [-1.656, -5.568, 12.326], [4.976, -2.381, 12.451], [1.639, -2.37, 12.446], [8.199, -5.498, 12.471], [4.957, -11.803, 12.371], [-0.048, -10.044, 14.087], [1.541, -11.896, 15.164], [4.249, -12.424, 14.894], [-3.15, -10.004, 14.062], [-0.042, -13.653, 13.98], [2.51, -14.431, 14.817], [5.214, -14.975, 15.19], [-1.629, -11.914, 15.172], [-1.362, -15.854, 14.918], [0.934, -16.959, 14.676], [3.48, -16.815, 14.083], [-3.304, -13.74, 14.062], [3.355, -10.098, 14.082], [3.286, -19.754, 14.152], [-3.686, -16.647, 14.236], [-1.207, -8.578, 17.003], [0.038, -11.023, 17.101], [3.087, -11.201, 17.123], [5.902, -11.459, 16.952], [-1.259, -13.655, 17.043], [1.452, -13.66, 17.178], [4.218, -13.768, 17.227], [-2.869, -10.771, 17.1], [-2.954, -15.871, 17.024], [0.066, -16.038, 17.108], [2.957, -16.219, 16.894], [-4.012, -13.381, 17.085], [-1.601, -18.292, 16.908], [1.336, -18.48, 17.029], [4.165, -18.726, 16.817], [-2.544, -7.677, 19.364], [-1.227, -10.207, 19.364], [1.627, -10.418, 19.364], [4.481, -10.629, 19.364], [-2.764, -12.527, 19.364], [0.09, -12.738, 19.364], [2.944, -12.949, 19.364], [5.798, -13.16, 19.364], [-4.3, -14.846, 19.364], [-1.446, -15.057, 19.364], [1.408, -15.268, 19.364], [4.262, -15.479, 19.364], [-2.983, -17.377, 19.364], [-0.129, -17.588, 19.364], [2.725, -17.798, 19.364], [0.237, -9.504, 21.667], [1.554, -12.035, 21.667], [4.408, -12.246, 21.667], [-2.617, -9.294, 21.667], [0.017, -14.354, 21.667], [2.871, -14.565, 21.667], [5.725, -14.776, 21.667], [-1.3, -11.824, 21.667], [-1.52, -16.674, 21.667], [1.334, -16.885, 21.667], [4.188, -17.096, 21.667], [-2.837, -14.144, 21.667], [3.091, -9.715, 21.667], [2.652, -19.415, 21.667], [-4.374, -16.463, 21.667]]}, "work_of_adhesion_is_capped": "The calculated work to part is larger than the metal's own work of cohesion, so the work of adhesion is the latter. The work to part is the interface's, and a margin of under about 0.1 J/m² doesn't settle which would break first.", "notes_on_the_results": {"warnings": ["The first layer's atoms have moved sideways against one another by 0.6 Å in rms, so that layer has turned or rearranged under the rest of the film, and the results are for that structure. In PET-MAD this placing takes 3.24 J/m² to part, against a median of 3.19 for all 16.", "By PET-MAD's energies of known phases, these two would react, by 0.10 eV an atom. This is their contact before any new phase has grown."]}, "run_times": ["search of a film's placings with PET-MAD (140 atoms): 138 s on 16 vCPUs (AMD EPYC).", "r²SCAN+rVV10 relaxation of a slab, 5 runs (60 to 140 atoms): 78 to 1,090 s each on 16 vCPUs (Intel Xeon)."]}